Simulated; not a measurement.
{"formula": "Y2Al", "space_group": "Pnma", "property": "relaxed structure and formation energy", "method": {"name": "r²SCAN", "program": "dft", "known_error": "On alloys and other crystals with few anions or none in our tests, it missed measured formation enthalpies by 0.05 eV per atom and volumes by 1.5% on average."}, "notes": ["A learned potential took the relaxation's first steps, and DFT finished it. No distortion of lower symmetry was looked for, except any that an order of spins or orbitals brings, so the crystal may be unstable against one.", "The hull is built from a list of measured and predicted phases of these elements, in the same method. Most of those were relaxed by a learned potential and then loosely by DFT, which in a few left the potential's cell as it was.", "In our tests the cohesive energies of 22 transition metals missed by 0.4 eV per atom on average, and a compound carries its elements' errors in proportion.", "The states at the Fermi level are averaged over about 0.1 eV.", "A label such as Y1 counts that element's sites, in the structure's order.", "The formation energy is relative to hcp Y (ferromagnetic in r²SCAN, unlike the real metal; the moments lower it by about 40 meV per atom) and fcc Al."], "values": {"formation_energy_eV_per_atom": -0.336, "energy_above_hull_meV_per_atom": 0, "cohesive_energy_eV_per_atom": 4.28, "band_gap_eV": 0.0, "states_at_fermi_level_per_eV_per_atom": 0.78, "unenhanced_sommerfeld_coefficient_mJ_per_K2_per_mol_of_atoms": 1.85, "density_g_per_cm3": 4.24, "volume_Å3_per_atom": 26.74, "magnetic_order": "none", "dimensions_of_bonding": 3, "is_polar": false, "nearest_neighbours_Å": {"Y–Al": 3.07}, "neighbours": {"Y1": "5 Al (2 at 3.15, 1 at 3.20 and 2 at 3.56 Å) and 8 Y at 3.41 to 3.63 Å", "Y2": "5 Al at 3.07 to 3.48 Å and 8 Y at 3.42 to 3.81 Å", "Al": "10 Y at 3.07 to 3.56 Å"}, "lowest_mixture_of_other_formulas": [{"formula": "Y3Al2", "space_group": "I4/mcm", "share_of_atoms": 0.833, "formation_energy_eV_per_atom": -0.4, "structure_is_by_analogy": true}, {"formula": "Y", "share_of_atoms": 0.167}], "energy_above_that_mixture_meV_per_atom": -2}, "measured": ["Measured: density 4.344 g/cm³ (X-ray density)."], "structure": {"cell": {"a": 6.618, "b": 5.105, "c": 9.498}, "sites": [["Y", "4c", 0.0282, 0.25, 0.207], ["Y", "4c", 0.1871, 0.25, 0.5723], ["Al", "4c", 0.2106, 0.25, 0.8947]], "relaxed_in": "r²SCAN", "before_relaxation": {"source": "a calculated one from the Materials Project", "space_group": "Pnma", "cell": {"a": 6.609, "b": 5.113, "c": 9.49}, "sites": [["Y", "4c", 0.0274, 0.25, 0.2075], ["Y", "4c", 0.187, 0.25, 0.5728], ["Al", "4c", 0.2098, 0.25, 0.8957]]}}, "notes_on_the_results": {"notes": ["Another structure of this formula, one built by analogy with a form of Y₂In, in space group P6_3/mmc, lies 14 meV per atom above the crystal.", "The relaxed crystal is itself among the listed phases, one from the Materials Project, and the Materials Project or the COD lists a sample in its space group.", "No lower state came from starting with parallel or opposed spins."]}, "run_times": {"relaxation_and_ground_state": ["r²SCAN single point, 8 runs (12 atoms): from 5 s (108 k-points, light settings) to 2.7 min (108 k-points, spin-polarised, light settings) on 4 vCPUs (AMD EPYC), summing to 5.5 min.", "r²SCAN single point, 4 runs: from 5 s (12 atoms, 280 k-points) to 32 s (24 atoms, 60 k-points, spin-polarised, light settings) on 16 vCPUs, summing to 86 s.", "r²SCAN relaxation (12 atoms, 120 k-points, 7 steps): 32 s on 16 vCPUs (AMD EPYC).", "r²SCAN single point with band energies (12 atoms, 144 k-points, bands at 150 k-points): 8 s on 16 vCPUs (AMD EPYC).", "Together these used 56 vCPU-minutes."]}}